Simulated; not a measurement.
{"formula": "KBC4O8", "space_group": "Cmcm", "property": "refractive index and optical absorption", "method": {"name": "r²SCAN by independent particles, moved to HSE06's gap, without excitons, local fields, phonons or spin–orbit coupling", "program": "dft", "known_error": "In our tests on 54 crystals with direct gaps over 1.2 eV, it missed the refractive index measured below the gap by 3% on average, while Abbe numbers were about a quarter too high, and absorption near the edge was often only half the measured."}, "notes": ["Local fields, which are strong in a molecule or a molecular ion, would lower the index most along its bonds, and can halve the birefringence, though they hardly changed a carbonate's.", "Coordinates of k are in the reciprocal axes of the conventional cell.", "The remaining notes are on the crystal's structure and ground state.", "The gap in r²SCAN is typically 20 to 30% too narrow, by our tests."], "structure": {"cell": {"a": 8.243, "b": 10.974, "c": 8.184}, "sites": [["K", "4c", 0, 0.0686, 0.25], ["B", "4c", 0, 0.5695, 0.25], ["C", "8f", 0, 0.2346, 0.6561], ["C", "8g", 0.0932, 0.373, 0.25], ["O", "8f", 0, 0.1458, 0.5697], ["O", "8f", 0, 0.3493, 0.6069], ["O", "8g", 0.1425, 0.4877, 0.25], ["O", "8g", 0.1773, 0.2834, 0.25]], "relaxed_in": "r²SCAN", "starting_structure": "a measured one from the Crystallography Open Database"}, "values": {"refractive_index_at_long_wavelengths": 1.54, "electronic_permittivity": 2.37, "refractive_index_at_589_nm": 1.55, "refractive_index_at_589_nm_by_polarisation": {"along a": 1.47, "along b": 1.72, "along c": 1.45}, "birefringence_at_long_wavelengths": 0.249, "birefringence_at_589_nm": 0.264, "abbe_number": 52, "onset_of_direct_absorption_at_1_per_μm_eV": 5.58, "onset_above_band_gap_eV": 0.2, "onset_of_direct_absorption_at_10_per_μm_eV": 5.81, "direct_absorption_at_589_nm_per_μm": 0, "efficiency_of_an_ideal_solar_cell_0.5_μm_thick_by_direct_absorption_percent": 0.0}, "ground_state": {"method": "r²SCAN", "program": "dft", "energy_above_hull_meV_per_atom": 77, "magnetic_order": "none"}, "notes_on_the_results": {"notes": ["Every transition is moved up by 1.38 eV, which makes the least direct gap 5.38 eV, as in HSE06. That is also its band gap.", "The transition across r²SCAN's least direct gap, at a point near k = (0, 0, 0.33), is forbidden or nearly so: its Kane energy 2|p|²/m is under 0.01 eV. The first transition at that point whose mean Kane energy is 1 eV or more lies 2.08 eV higher.", "Some polarisation reaches 1 per μm at 5.47 eV, and each has done so by 6.39 eV. But they don't all reach it at once until 6.56 eV. By axis, it is first reached at 5.60 eV along a, 6.39 eV along b and 5.47 eV along c.", "Up to 12 eV, the mean ε₂, smoothed, has 6 peaks, of which the lowest in energy and the most prominent are 0.45 at 5.8 eV, 2.1 at 6.7 eV, 3.2 at 7.6 eV and 3.0 at 10.3 eV.", "The onsets share the error of HSE06's gap. In our tests on crystals other than halides to which it gave 4 to 6 eV, HSE06 missed 14 measured band gaps by 0.4 eV on average, nearly always too narrow, and 28 edges of absorption by as much, either way."]}, "run_times": {"this_property": ["HSE06 single point with band energies (28 atoms, 3×3×3 k-mesh, bands at 8 k-points): 29 s on 16 vCPUs (AMD EPYC).", "r²SCAN single point with independent-particle optics, 2 runs (28 atoms, 48 k-points): 23 s (1 k-point for the optics, 48 empty bands) and 5.1 min (81 empty bands) on 4 vCPUs (AMD EPYC).", "Together these used 30 vCPU-minutes."]}}